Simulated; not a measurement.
{"formula": "SrNi2As2", "space_group": "I4/mmm", "property": "vacancy", "of": {"defect": "As vacancy", "charge": 0}, "method": {"name": "r²SCAN supercell, relaxed in a fixed cell", "program": "dft", "known_error": "In 25 pure metals the vacancy's energy was 0.3 eV from the measured one on average and up to 1.1 eV off; no alloy or metallic compound was checked, and of magnetic compounds only two oxides, whose O vacancies were 0.3 and 0.9 eV too high."}, "notes": ["It is in a supercell of 60 atoms that repeats every 11.0 Å.", "In the compound the chemical potential of As is at most its element's, and wherever it is lower, the vacancy costs less by as much."], "structure": {"cell": {"a": 4.082, "c": 10.959}, "sites": [["Sr", "2a", 0, 0, 0], ["Ni", "4d", 0, 0.5, 0.25], ["As", "4e", 0, 0, 0.3543]], "relaxed_in": "r²SCAN", "starting_structure": "a calculated one from the Materials Project"}, "values": {"formation_energy_with_its_atom_put_in_its_element_eV": 2.09, "the_same_with_no_atom_moved_eV": 2.59, "element_as": "black As (space group Cmce, not its usual form)", "change_of_net_moment_muB": 0.0}, "ground_state": {"method": "r²SCAN", "program": "dft", "energy_above_hull_meV_per_atom": 0, "magnetic_order": "none"}, "notes_on_the_results": {"notes": ["Relaxing moves the nearest atoms: 4 Ni by 0.53 Å outwards. The distances that shorten by 0.4 Å or more, to under 3.6 Å, are 4 Ni–Sr from 3.42 to 3.01 Å.", "A learned potential (PET-OMat) gave DFT its first guess. It also pushed the atoms around this vacancy to look for other minima, and the lowest that it reached in that way led DFT to a higher form. From the undistorted crystal, DFT reached the same energy. Also relaxed: the same site from a pushed guess, 0.16 eV higher (its largest move is Ni's 0.73 Å and its shortest new contact is Ni–Ni at 2.63 Å). That comparison is only on the relaxation's coarser k-points."]}, "run_times": {"this_property": ["The learned potential PET-OMat, relaxations of a supercell with a vacancy (59 atoms, 1 defect position): 65 s on 16 vCPUs (AMD EPYC).", "r²SCAN relaxation in a fixed cell, 4 runs (16 k-points): from 53 s (60 atoms, 5 steps) to 86 s (59 atoms, 9 steps) on 16 vCPUs (AMD EPYC), summing to 4.5 min.", "r²SCAN single point, 8 runs (59 atoms): from 30 s (16 k-points) to 2.8 min (144 k-points) on 16 vCPUs (AMD EPYC), summing to 11 min.", "r²SCAN single point, 2 runs (5 atoms): 9 s (192 k-points) and 16 s (1,728 k-points) on 4 vCPUs (AMD EPYC).", "Together these used 4.4 vCPU-hours.", "Its runs, timed or not, include those on the perfect crystal, but not any shared ones behind its element's energy."]}}